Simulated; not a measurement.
{"formula": "Sc4Ge2Sb", "space_group": "I-42d", "property": "magnetic ground state among collinear orders", "method": {"name": "r²SCAN", "program": "dft", "known_error": "On metals with no moment on V to Ni or in an f shell in our tests, it told rightly whether a magnet has a net moment or is an antiferromagnet in 4 of 7, gave moments to 7 of 18 that have no magnetic order, and made weak magnets' moments several times too large. Its competing phases and elements may have used any of our builds. Put on one zero, their energies agreed within 0.13 meV per atom in nine of ten, but about one magnetic run in fifty ended in another state."}, "notes": ["The moments are spins alone, and a site's is that within a sphere whose radius is about 0.4 of its atom's shortest bond.", "The values with spin–orbit coupling rest on a further run, with no atom moved and the spins started along c. All the others leave it out.", "The polarisation is averaged over about 0.1 eV."], "caution": "Some of these results are doubtful; see the notes after them.", "structure": {"cell": {"a": 8.465, "c": 8.305}, "sites": [["Sc", "16e", 0.0722, 0.1717, 0.3154], ["Ge", "8d", 0.3681, 0.25, 0.125], ["Sb", "4a", 0, 0, 0]], "relaxed_in": "r²SCAN", "starting_structure": "a calculated one from the Alexandria database"}, "values": {"magnetic_order": "ferromagnetic", "kind_of_order_is_decided_in_this_method": true, "net_moment_μB_per_formula_unit": 0.99, "magnetisation_T": 0.077, "site_moments_μB": {"Sc": 0.16, "Ge": -0.04}, "spin_polarisation_at_fermi_level_percent": 85, "with_spin_orbit": {"sizes_of_spin_moments_μB": {"Sc": 0.16}, "net_spin_moment_μB_per_formula_unit": 1.02}, "without_it_on_the_same_k_points": {"sizes_of_spin_moments_μB": {"Sc": 0.16}, "net_spin_moment_μB_per_formula_unit": 1.02}, "list_of_orders": [{"order": "parallel spins", "energy_meV_per_magnetic_atom": 0}, {"order": "no moments", "energy_meV_per_magnetic_atom": 8.8}]}, "ground_state": {"method": "r²SCAN", "program": "dft", "energy_above_hull_meV_per_atom": 49}, "notes_on_the_results": {"notes": ["By their coarse meshes of k-points, the list's energies can be several meV off.", "DFT often gives a metal weak moments that the real one lacks, so this one's may not be real.", "This is the lowest state found from nine collinear starts. The list's distances and energies, per Sc, are from rougher runs with fewer k-points, on the structure relaxed from parallel spins. With the full k-points, and relaxed only where that promised a gain, the best other state lies 8.1 meV per Sc higher."]}}